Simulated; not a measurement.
{"formula": "C3H5N9O3", "space_group": "P2_1", "property": "band gap under pressure", "method": {"name": "r²SCAN+rVV10, from cells of slightly less and more volume with the shape and atoms relaxed, at 0 K", "program": "dft", "known_error": "In our tests of r²SCAN on nine mostly stiff crystals without moments, the gap's dE/d ln V was on average 1.0 eV from the measured one and its dE/dP 7 meV per GPa, though a soft crystal's error per GPa can be many times that."}, "notes": ["Its molecules, chains or layers are only weakly bound to one another, so the modulus, and any slope per GPa, is rough.", "The remaining notes are on the crystal's structure and ground state.", "In a crystal of molecules, the gap in r²SCAN+rVV10 was typically 35 to 45% narrower than by G₀W₀ in our tests."], "values": {"gap_slope_with_pressure_meV_per_GPa": -67.1, "gap_slope_with_log_volume_eV": 1.37, "least_direct_gap_slope_with_log_volume_eV": 1.61, "hydrostatic_bulk_modulus_GPa": 20.4}, "structure": {"cell": {"a": 6.232, "b": 4.868, "c": 12.835, "beta": 101.87}, "sites": [["C", "2a", 0.1464, 0, 0.2187], ["C", "2a", 0.2299, 0.2518, 0.4744], ["C", "2a", 0.3503, 0.0016, 0.176], ["H", "2a", 0.0128, 0.882, 0.9814], ["H", "2a", 0.0143, 0.1023, 0.1635], ["H", "2a", 0.0962, 0.791, 0.2324], ["H", "2a", 0.1473, 0.0948, 0.9295], ["H", "2a", 0.4267, 0.568, 0.1556], ["O", "2a", 0.0081, 0.0673, 0.9508], ["O", "2a", 0.2455, 0.4279, 0.6394], ["O", "2a", 0.4324, 0.0579, 0.6241], ["N", "2a", 0.0589, 0.3835, 0.3248], ["N", "2a", 0.0975, 0.4491, 0.4253], ["N", "2a", 0.1694, 0.1515, 0.3182], ["N", "2a", 0.2792, 0.0608, 0.4102], ["N", "2a", 0.309, 0.2449, 0.588], ["N", "2a", 0.3742, 0.364, 0.8883], ["N", "2a", 0.3718, 0.6299, 0.885], ["N", "2a", 0.453, 0.7813, 0.1492], ["N", "2a", 0.4577, 0.2214, 0.1544]], "relaxed_in": "r²SCAN+rVV10", "starting_structure": "a measured one from the Crystallography Open Database"}, "ground_state": {"method": "r²SCAN+rVV10", "program": "dft", "energy_above_hull_meV_per_atom": 467, "band_gap_eV": 3.56, "magnetic_order": "none"}, "notes_on_the_results": {"notes": ["With 2% less and more volume (steps of 0.02 in ln V), and the shape and atoms relaxed, the pressure changes by +0.44 and −0.37 GPa, which is a bulk modulus of 20.4 GPa. Each 1% of volume changes a by 0.39%, b by 0.22% and c by 0.33%, and the angles too.", "The r²SCAN+rVV10 gap changes by −29 meV when squeezed and by +26 meV when stretched, so dE/d ln V is 1.37 eV and dE/dP is −67.1 meV per GPa.", "The least direct gap changes by −34 meV when squeezed and by +30 meV when stretched, so its dE/d ln V is 1.61 eV and its dE/dP is −78.8 meV per GPa."]}, "run_times": {"this_property": ["r²SCAN+rVV10 relaxation in a fixed cell, 9 runs (40 atoms, 96 k-points): from 36 s (5 steps) to 1.8 min (10 steps) on 16 vCPUs (Intel Xeon), summing to 9.7 min.", "r²SCAN+rVV10 single point with band energies, 3 runs (40 atoms, 32 k-points, bands at 58 k-points): 9 to 22 s each on 16 vCPUs, summing to 51 s.", "Together these used 2.8 vCPU-hours."]}}